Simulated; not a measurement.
{"formula": "AuI7", "space_group": "P-1", "property": "Mössbauer parameters", "of": {"nucleus": "197Au"}, "method": {"name": "r²SCAN+rVV10", "program": "dft", "known_error": "Those of linear gold(I) were 11 to 38% too small, and those of square-planar gold(III) up to 1.9 mm/s off, most of all where the measured one is near zero."}, "notes": ["Spin–orbit coupling is left out, which can move the gradients at and beside Au and I. In our tests it moved some heavy elements' by next to nothing, and Bi's in Bi₂Se₃ by over half.", "Where the asymmetry is near 1, the signs and Vzz's axis say little."], "caution": "The crystal's structure or ground state is in some doubt; see the notes after the results.", "values": {"sites": {"Au": {"isomer_shift_mm_per_s": null, "quadrupole_splitting_mm_per_s": 1.18, "Vzz_1e21_V_per_m2": 9.75, "asymmetry": 0.97, "Vzz_axis": "at 88° to its shortest bond (to I)"}}}, "structure": {"cell": {"a": 6.098, "b": 6.225, "c": 8.728, "alpha": 96.63, "beta": 90.51, "gamma": 99.84}, "sites": [["Au", "1a", 0, 0, 0], ["I", "1e", 0.5, 0.5, 0], ["I", "2i", 0.1798, 0.8705, 0.7395], ["I", "2i", 0.1846, 0.7436, 0.1694], ["I", "2i", 0.2985, 0.378, 0.4406]], "relaxed_in": "r²SCAN+rVV10", "starting_structure": "a guess, made by putting other elements into another crystal's structure, and relaxing or resizing it with learned potentials"}, "ground_state": {"method": "r²SCAN+rVV10", "program": "dft", "energy_above_hull_meV_per_atom": null, "magnetic_order": "none"}, "notes_on_the_results": {"notes": ["The parameters are for atoms at rest. Velocities are for the γ ray of 77.3 keV. The splitting has the sign of eQVzz, for the ground level's tabulated quadrupole moment Q of +547 mb (Stone, IAEA, INDC(NDS)-0833, 2021).", "At Au the isomer shift comes out as +0.86 mm/s.", "By Löwdin's projections in the DFT code, Au's d orbitals hold 9.53 electrons, and dxy + dx²−y² − (dxz + dyz)/2 − dz² is −0.37, with z along the axis of Vzz. These counts move charge from anions to cations, so they compare only between sites with like neighbours, and to about 0.03 electron. A positive imbalance makes Vzz more positive, but uneven p orbitals, which aren't counted, often outweigh it.", "The isomer shift is against a source in Pt, from the density at the nucleus by a straight line that is fitted to the measured shifts of 12 sites. It misses those by nearly a fifth of their range, so the shift isn't given as a value.", "The remaining notes are on the crystal's structure and ground state.", "The crystal's relaxation moved far from the starting structure.", "The crystal's relaxation began in space group P1 with 8 atoms in the primitive cell, and ended within 0.03 Å of the higher symmetry of space group P-1.", "In our tests on compounds of Rh, Ir, Pd, Pt or Au with oxygen or a halogen, so narrow a gap in r²SCAN+rVV10 was typically 45 to 65% narrower than HSE06's, which may itself be too wide.", "We don't give the energy above the hull, which is in doubt."]}, "run_times": {"this_property": ["r²SCAN+rVV10 single point with electric field gradients (8 atoms, 120 k-points): 44 s on 4 vCPUs (Intel Xeon).", "r²SCAN+rVV10 single point (8 atoms, 120 k-points): 36 s on 16 vCPUs (Intel Xeon).", "Together these used 13 vCPU-minutes."]}}